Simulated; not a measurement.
{"formula": "HfIrPt", "space_group": "Cmcm", "property": "electric field gradients and quadrupole couplings", "method": {"name": "r²SCAN", "program": "dft", "known_error": "These runs use's own PAW data, which differ from the ground state's."}, "notes": ["The gradients are for atoms at rest. Vzz is the tensor's principal value of largest size. A coupling is the size of eQVzz/h, for the isotope's tabulated quadrupole moment Q (Stone, IAEA, INDC(NDS)-0833, 2021).", "Spin–orbit coupling is left out, which can move the gradients at and beside Hf, Ir and Pt. In our tests it moved some heavy elements' by next to nothing, and Bi's in Bi₂Se₃ by over half.", "We haven't compared a gradient at Pt with measurement, so the known error doesn't cover it."], "caution": "Some of these results are doubtful; see the notes after them.", "structure": {"cell": {"a": 4.387, "b": 8.403, "c": 5.47}, "sites": [["Hf", "4c", 0, 0.3039, 0.25], ["Ir", "4a", 0, 0, 0], ["Pt", "4c", 0, 0.6175, 0.25]], "relaxed_in": "r²SCAN", "starting_structure": "a calculated one from the Alexandria database"}, "values": {"sites": {"Hf": {"Vzz_1e21_V_per_m2": -16.2, "asymmetry": 0.09, "isotope": "177Hf", "quadrupole_coupling_size_MHz": 1319, "highest_NQR_line_MHz": 282}, "Ir": {"Vzz_1e21_V_per_m2": 20.3, "asymmetry": 0.96, "Vzz_axis": "at 74° to its shortest bond (to Ir)", "isotope": "191Ir", "quadrupole_coupling_size_MHz": 400, "highest_NQR_line_MHz": 228}, "Pt": {"Vzz_1e21_V_per_m2": -33.5, "asymmetry": 0.64}}}, "ground_state": {"method": "r²SCAN", "program": "dft", "energy_above_hull_meV_per_atom": 98, "magnetic_order": "none"}, "notes_on_the_results": {"notes": ["By Löwdin's projections in the DFT code, Ir's d orbitals hold 8.03 electrons, and dxy + dx²−y² − (dxz + dyz)/2 − dz² is −0.18, with z along the axis of Vzz. These counts move charge from anions to cations, so they compare only between sites with like neighbours, and to about 0.03 electron. A positive imbalance makes Vzz more positive, but uneven p orbitals, which aren't counted, often outweigh it.", "The gradient at Pt is what is left of large parts that cancel.", "The gradient at Ir is less sure than the known error says.", "At Hf and Pt, a coarser mesh of k-points may change the gradient by up to a quarter, or by 0.04 × 10²¹ V/m² where it is small.", "Where the asymmetry is near 1, Vzz's sign and axis say little."]}, "run_times": {"this_property": ["r²SCAN single point with electric field gradients (6 atoms, 4,160 k-points): 3.3 min on 4 vCPUs (Intel Xeon).", "r²SCAN single point with electric field gradients on a coarser k-mesh as a check (6 atoms, 1,944 k-points): 2.0 min on 4 vCPUs (Intel Xeon).", "r²SCAN single point (6 atoms, 1,089 k-points): 49 s on 4 vCPUs (Intel Xeon).", "Together these used 24 vCPU-minutes."]}}